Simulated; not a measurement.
{"formula": "V2I3Br3", "space_group": "Pm", "property": "orbital make-up of the electronic states", "method": {"name": "r²SCAN+U+rVV10 (U = 1 eV on V), with Löwdin's projections of the states", "program": "our DFT code", "known_error": "In our tests on eleven compounds of Cr to Ni, VASP's U, which acts on other orbitals than our DFT code's, gave the d states 1 to 9 points more of the valence edge, in one made the lowest empty state another band's, and moved the d states' centre up by up to 0.4 eV and the anion's p down by up to 0.6 in the five where those were compared, while another choice of orbitals often changes a share by 10 to 60% of itself."}, "notes": ["Our DFT code projects the states on free atoms' orbitals, made orthogonal by Löwdin's method, and our own script averages over energy, so counts and shares are approximate.", "A shell's centre is the mean energy of the middle 80% of its filled states, over all its element's atoms, and its marks are the means around their 10% and 90% points. Its count includes its share of the bonds, so a formally empty shell has one too.", "Energies are from the valence-band top, and states are counted down to −17 eV. A shell may have gaps between its marks, so its centre is a mean and needn't be a level. Weight in a distant band can pull a mark far out, and the centre too.", "The U lowers the filled states of the shell that it acts on and raises the empty ones, so these figures depend on its size.", "The shares of the highest filled and the lowest empty state are means over any states that are degenerate with them. Those within 0.3 eV can differ, since a flatter band nearby can outweigh that state.", "The rest of the states lies in shells that aren't named, such as most elements' outer s, or in no orbital, as between the atoms. Most metals' empty p shells aren't projected on, so their neighbours' counts and shares take in part of that weight.", "These states are calculated without spin–orbit coupling, which would split Br 4p and I 5p.", "The remaining notes are on the crystal's structure and ground state.", "In our tests on five chlorides and bromides, the gap in r²SCAN with a U was up to 1.5 eV too narrow.", "r²SCAN+U+rVV10 can choose the wrong magnetic order, or give one to a crystal that really has none."], "caution": "The crystal's structure or ground state is in some doubt; see the notes after the results.", "structure": {"cell": {"a": 6.678, "b": 6.413, "c": 6.89, "beta": 118.31}, "sites": [["V", "2c", 0, 0.2528, 0], ["I", "1a", 0.0144, 0, 0.6852], ["I", "1a", 0.3257, 0, 0.3167], ["I", "1b", 0.6717, 0.5, 0.68], ["Br", "1a", 0.7069, 0, 0.0078], ["Br", "1b", 0.2978, 0.5, 0.995], ["Br", "1b", 0.9861, 0.5, 0.2845]], "relaxed_in": "r²SCAN+U+rVV10 (U = 1 eV on V)", "starting_structure": "a calculated one from the Open Quantum Materials Database"}, "values": {"filled_shells": {"V 3d": {"electrons_per_atom": 3.5, "centre_eV": -1.87, "lower_mark_eV": -3.9, "upper_mark_eV": -0.4}, "I 5p": {"electrons_per_atom": 5.2, "centre_eV": -1.75, "lower_mark_eV": -3.6, "upper_mark_eV": -0.3}, "Br 4p": {"electrons_per_atom": 5.4, "centre_eV": -2.46, "lower_mark_eV": -3.9, "upper_mark_eV": -0.7}}, "shares_within_0.3_eV_of_the_valence_band_top_percent": {"I 5p": 66, "Br 4p": 17, "V 3d": 16, "the rest": 1}, "shares_within_0.3_eV_of_the_conduction_band_bottom_percent": {"V 3d": 86, "I 5p": 9, "Br 4p": 4, "the rest": 1}, "shares_of_the_highest_filled_state_percent": {"I 5p": 76, "Br 4p": 22, "V 3d": 2}, "shares_of_the_lowest_empty_state_percent": {"V 3d": 91, "I 5p": 5, "Br 4p": 3, "the rest": 1}}, "ground_state": {"method": "r²SCAN+U+rVV10", "program": "our DFT code", "energy_above_hull_meV_per_atom": 50, "magnetic_order": "antiferromagnetic"}, "notes_on_the_results": {"notes": ["The remaining notes are on the crystal's structure and ground state.", "The electrons with a U may settle in several states, and this is the lowest that a search found in this cell."]}, "run_times": {"this_property": ["Our DFT code, r²SCAN+U+rVV10 single point with density of states (16 atoms, 75 k-points, 405-point k-mesh for the density of states, spin-polarised): 3.5 min on 16 vCPUs (Intel Xeon)."]}}